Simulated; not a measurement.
{"formula": "Ag4BiF8", "space_group": "R-3m", "property": "orbital make-up of the electronic states", "method": {"name": "r²SCAN, with Löwdin's projections of the states", "program": "our DFT code", "known_error": "In our tests on 61 crystals, our DFT code and VASP agreed within 0.05 eV on a centre and 1 point on a share nine times in ten, but another choice of orbitals often changes a share by 10 to 60% of itself, and typically moves a centre by 0.1 eV, or by 0.3 for an early metal's d and 0.7 for a metal's p."}, "notes": ["Our DFT code projects the states on free atoms' orbitals, made orthogonal by Löwdin's method, and our own script averages over energy, so counts and shares are approximate.", "A shell's centre is the mean energy of the middle 80% of its filled states, over all its element's atoms, and its marks are the means around their 10% and 90% points. Its count includes its share of the bonds, so a formally empty shell has one too.", "What a shell has below the lowest energy that is counted, as in the 2s bands of N, O and F, is left out, so its count can be short.", "Energies are from the Fermi level, and states are counted down to −12 eV, or −17 for Bi 6s. A shell may have gaps between its marks, so its centre is a mean and needn't be a level. Weight in a distant band can pull a mark far out, and the centre too.", "Densities of states are of both spins, and are converged to about 5%, except beside narrow peaks and in dips. Those at the Fermi level are averaged over about 0.1 eV, so beside a steep edge they take in its tail.", "The rest of the states lies in shells that aren't named, such as most elements' outer s, or in no orbital, as between the atoms. Most metals' empty p shells aren't projected on, so their neighbours' counts and shares take in part of that weight.", "These states are calculated without spin–orbit coupling, which would split Bi 6p.", "The remaining notes are on the crystal's structure and ground state.", "Without a U, r²SCAN can turn an insulating oxide or halide with moments into a metal.", "r²SCAN can give a metal moments that are too large, or that the real one lacks, and can choose the wrong order."], "caution": "The crystal's structure or ground state is in some doubt; see the notes after the results.", "values": {"filled_shells": {"Ag 4d": {"electrons_per_atom": 9.8, "centre_eV": -1.94, "lower_mark_eV": -4.2, "upper_mark_eV": -0.8}, "Bi 6s": {"electrons_per_atom": 1.9, "centre_eV": -8.73, "lower_mark_eV": -10.2, "upper_mark_eV": -1.6}, "Bi 6p": {"electrons_per_atom": 1.0, "centre_eV": -5.26, "lower_mark_eV": -5.6, "upper_mark_eV": -2.7}, "F 2p": {"electrons_per_atom": 5.7, "centre_eV": -4.09, "lower_mark_eV": -5.4, "upper_mark_eV": -1.7}}, "states_at_the_fermi_level_per_eV_per_atom": 0.44, "mean_states_per_eV_per_atom_in_ranges_from_the_fermi_level": {"−1.5 to 0 eV": 0.73, "−0.3 to 0 eV": 0.29, "0 to 0.3 eV": 0.25, "0 to 1.5 eV": 0.05}, "shares_at_the_fermi_level_percent": {"Ag 4d": 65, "F 2p": 32, "the rest": 3}, "states_at_the_fermi_level_per_eV_per_atom_of_its_element": {"Ag 4d": 0.93, "Bi 6s": 0.002, "Bi 6p": 0.005, "F 2p": 0.23}}, "structure": {"cell": {"a": 6.82, "c": 17.739}, "sites": [["Ag", "3a", 0, 0, 0], ["Ag", "9e", 0.5, 0, 0], ["Bi", "3b", 0, 0, 0.5], ["F", "6c", 0, 0, 0.2802], ["F", "18h", 0.152, 0.848, 0.5803]], "relaxed_in": "r²SCAN", "starting_structure": "a calculated one from the Alexandria database"}, "ground_state": {"method": "r²SCAN", "program": "our DFT code", "energy_above_hull_meV_per_atom": 138, "magnetic_order": "ferromagnetic", "kind_of_order_is_decided_in_this_method": false}, "notes_on_the_results": {"notes": ["Within 1.5 eV of the Fermi level the density of states, per eV and atom and averaged over about 0.1 eV, is highest (1.64) at −1.00 eV. It stays above half of that from −1.18 to −0.78 eV. Within 1.5 eV of the Fermi level it is lowest (0.000) at +1.10 eV.", "The remaining notes are on the crystal's structure and ground state.", "The magnetic order is undecided, since the lowest states are too close to rank with confidence.", "The ground state's Fermi level lies about 0.1 eV below a gap of about 1.9 eV, with 1 hole between them for every 13 atoms."]}, "run_times": {"this_property": ["Our DFT code, r²SCAN single point with density of states (13 atoms, 7×7×7 k-mesh, 12×12×12 k-mesh for the density of states, spin-polarised): 49 s on 16 vCPUs (AMD EPYC)."]}}